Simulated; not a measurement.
{"property": "adsorption energy", "adsorbate": "SOCl2", "adsorbate_name": "thionyl chloride", "adsorbate_formula": "Cl2OS", "surface": "Ru(0001), with a quarter layer of O in hcp hollows (2×2)", "series": ["Adsorption of chlorinating gases on Ru(0001), with a quarter layer of O in hcp hollows (2×2), changing the gas", "Adsorption of compounds of S on Ru(0001), with a quarter layer of O in hcp hollows (2×2), changing the ligands", "Adsorption of SOCl2 on the metals, nitrides and oxides that meet in selective deposition, changing the surface", "Adsorption of SOCl2 on Ru(0001), changing how the surface is ended"], "definition": "The energy of the slab with one adsorbate, less those of the relaxed clean slab and the free adsorbate, so that a negative one means binding. It has no zero-point, thermal or spin–orbit term.", "method": "Plane-wave PAW DFT, with a dipole correction and Gaussian smearing of 0.2 eV, extrapolated to none. r²SCAN+rVV10 relaxed the slabs at a cutoff of 570 eV with a shifted 2×2 mesh, and their energies are single points with a shifted 3×3 mesh. rev-vdW-DF2 and vdW-DF2 each relaxed the lowest structure and its references again, with no search of its own (so a looser form may be lower in it) and with the slab scaled to its own lattice, at 510 eV (570 for vdW-DF2). The free adsorbate is in a box, at Γ with 0.01 eV of smearing. The DFT code's cutoffs are the middle of a smooth edge, and its single points have its search for lower electronic states. The slab's runs have no spin.", "slab": "The slab was cut from the bulk crystal, with 4 atomic layers. The lowest 2 are held at the bulk's places. Its cell has 64 Ru and 4 O, and one adsorbate on one side, which is 0.99 per nm².", "search": "The learned potential PET-MAD with D3 and another learned potential proposed poses from 208 starts and 48 further moves. DFT took a few steps in 17 trials, and went on to relax 8. The search was for the whole molecule, and didn't look for its reactions, whose products may lie much lower. Starts were put in contact, so a barrier may lie between the gas and a structure here.", "known_errors": "This sort of face wasn't checked against measurements. On others r²SCAN+rVV10 mostly bound small adsorbates too strongly, with mean errors of 23% for atoms, radicals and CO on bare metals, 31% for other molecules there and 41% on bare conducting compounds. Against the RPA on its own structures, on Cu, Ru, Mo and TiN, r²SCAN+rVV10 bound molecules more strongly by 0.42 eV on average (44%, in 38 cases), and atoms and radicals by 0.45 eV (12%, in 17). rev-vdW-DF2 did so by 21% and 13%. In 70 random cases, two searches that were at least as thorough as this one differed by over 0.05 eV in five (by up to 1.2 eV, or about 50%), and in a sixth only one of them found a minimum with the molecule whole. So a lower structure is missed in a few per cent or more. In 25 cases, 1.3 to 2 times the area moved the energy by 0.02 eV on average (1%), and 0.19 at most. On ten metallic faces two more held layers moved CO's and O's energies by 0.06 eV on average (2%), and by 0.13 at most.", "adsorption_energy_eV": {"r²SCAN+rVV10": -0.94, "rev-vdW-DF2": -0.76, "vdW-DF2": -0.58}, "agreement": "The 3 functionals agree on the sign. They span 0.36 eV, or 38% of r²SCAN+rVV10's value.", "lower_product_from_another_start": {"about": "So in r²SCAN+rVV10 the whole adsorbate is at best metastable. The barrier to this wasn't calculated and may be high, and other products may lie lower.", "binding": "It is split into OS (bonded to the surface's Ru) and 2 × Cl (bonded to the surface's Ru). Within the adsorbate 2 S–Cl bonds opened.", "energy_from_the_same_zero_eV": {"r²SCAN+rVV10": -5.49, "rev-vdW-DF2": -4.97, "vdW-DF2": -4.01}}, "log10_of_the_desorption_rate_per_s": {"about": "Only an estimate, which takes the binding energy for the barrier. Its prefactor of 1e16 per second is assumed, and could be off by two or three powers of ten. Each 0.1 eV of error in the energy is about another, and r²SCAN+rVV10 mostly binds too strongly, so the true rate is probably higher, and may lie outside the range. A reaction may come first.", "150 °C": {"r²SCAN+rVV10": 5, "range_over_the_functionals": [5, 9]}, "300 °C": {"r²SCAN+rVV10": 8, "range_over_the_functionals": [8, 11]}}, "in_r²SCAN+rVV10": {"geometry": {"about": "A bond here is a distance within 0.4 Å of the sum of two covalent radii, or 0.3 Å with H.", "binding": "Its O is bonded to 1 Ru of the surface.", "bonds_to_the_surface": {"adsorbate O (which had bonds to 1 S) to surface Ru": {"ang": [2.22], "bond_index_ICOBI": [0.21]}}, "height_of_its_lowest_O_over_the_outermost_O_ang": 1.03, "its_most_changed_bonds_free_and_adsorbed_ang": {"S–O": [[1.437, 1.484]], "S–Cl": [[2.094, 2.075], [2.093, 2.103]]}, "largest_move_in_the_slab_but_for_H_ang": {"Ru": 0.04}, "shortest_distance_to_its_periodic_images_ang": 7.99}, "parts_of_the_energy_eV": {"straining_the_slab": 0.03, "straining_the_adsorbate": 0.1, "joining_the_two_in_those_shapes": -1.07}, "rVV10's_term_within_the_whole_eV": -0.41, "bader_charges_e": {"net_on_the_adsorbate's_atoms": -0.12, "at_its_closest_bonds_before_and_after": {"adsorbate O (which had bonds to 1 S)": [-1.23, -1.25], "surface Ru": [-0.01, 0.14]}}, "dipole_of_the_free_adsorbate_debye": 1.26, "work_function_clean_and_covered_eV": [5.29, 5.12], "d_band_centre_of_the_clean_site_from_the_fermi_level_eV": {"Ru": -1.64}, "vibrations": {"about": "Harmonic and unscaled. The slab is fixed but for atoms bonded to the adsorbate (unless 6.5 or more times as heavy as their partner), so some modes are partly the slab's. The zero-point change is with all of it fixed. The adsorbed list has only modes with over 12% of their kinetic energy on the adsorbate. Modes against the surface are rough, and those under 100 cm⁻¹ aren't listed.", "free_per_cm": [1265, 490, 441, 338, 281, 184], "adsorbed_per_cm": [1047, 467, 421, 361, 267, 214, 183, 132], "change_of_zero_point_energy_on_adsorption_eV": 0.01}, "structure": {"about": "In Å, from the slab's nearest atom, with z along the outward normal.", "cell_ang": [[10.788, 0.0, 0.0], [-5.394, 9.343, 0.0], [0.0, 0.0, 28.0]], "adsorbate": ["S -1.35 0.29 2.83", "O -0.03 -0.02 2.22", "Cl -1.07 2.01 3.95", "Cl -1.46 -1.11 4.39"], "nearest_atoms_of_the_slab": ["Ru 0.00 0.00 0.00", "O -2.67 -1.59 1.19", "Ru -2.70 0.09 0.06", "O 0.02 3.11 1.18", "O 2.70 -1.56 1.18", "Ru -1.42 2.31 0.05", "Ru -1.26 -2.40 0.04", "Ru 1.28 -2.39 0.05", "Ru 1.45 2.29 0.05", "Ru 2.71 0.09 0.05"]}}, "as_the_other_functionals_relaxed_it": {"rev-vdW-DF2": {"lattice_longer_by_percent": 0.5, "bond_from_its_O_to_Ru_ang": 2.21}, "vdW-DF2": {"lattice_longer_by_percent": 3.6, "bond_from_its_O_to_Ru_ang": 2.33}}, "orbital_levels_from_the_vacuum_eV": {"about": "An empty level within 1.2 eV of the vacuum is left out.", "r²SCAN+rVV10": {"free_adsorbate": {"highest_filled": -7.91, "lowest_empty": -3.48}}}, "runs_below": "They are those on the slab with its adsorbate, and any that ran out of memory. The references' had like inputs, and are left out with their warnings. The first steps were stopped after six on purpose, which the DFT code can call a failure.", "run_times": ["relaxations with a learned potential, and not DFT (72 atoms): 22 s on one shared H100.", "search for poses with the learned potential PET-MAD-S 1.6.0 and D3 (72 atoms): 469 s on 16 vCPUs (Intel Xeon).", "r²SCAN+rVV10 first steps from several poses in the DFT code, 5 runs (72 atoms): 391 to 2,385 s each on 8 vCPUs (AMD EPYC, Intel Xeon).", "r²SCAN+rVV10 relaxation, 6 runs (72 atoms): 222 to 1,118 s each on 8 vCPUs (AMD EPYC, Intel Xeon).", "r²SCAN+rVV10 forces at displaced structures, for vibrations, in the DFT code (72 atoms): 3,848 s on 8 vCPUs (Intel Xeon).", "r²SCAN+rVV10 single point, 3 runs (72 atoms): 275 to 941 s each on 8 vCPUs (AMD EPYC, Intel Xeon).", "rev-vdW-DF2 relaxation, 2 runs (72 atoms): 132 to 431 s each on 8 vCPUs (AMD EPYC, Intel Xeon).", "rev-vdW-DF2 single point, 2 runs (72 atoms): 150 to 327 s each on 8 vCPUs (AMD EPYC, Intel Xeon).", "vdW-DF2 relaxation, 2 runs (72 atoms): 151 to 1,699 s each on 8 vCPUs (AMD EPYC, Intel Xeon).", "vdW-DF2 single point, 2 runs (72 atoms): 99 to 124 s each on 8 vCPUs (AMD EPYC)."]}